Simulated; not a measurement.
{"formula": "Y3BiTe2", "space_group": "Immm", "property": "electric field gradients and quadrupole couplings", "method": {"name": "r²SCAN+rVV10", "program": "dft", "known_error": "In our tests on 74 crystals, 83 quadrupole couplings of various elements lay typically 10% from the measured ones, and within 25% four times in five, though small ones can be far off."}, "notes": ["The gradients are for atoms at rest. Vzz is the tensor's principal value of largest size. A coupling is the size of eQVzz/h, for the isotope's tabulated quadrupole moment Q (Stone, IAEA, INDC(NDS)-0833, 2021, and for Bi arXiv:2503.19488). A site's number counts its element's sites in the structure's order. The gradients are calculated with harder PAW data than usual, which can change the gradients at elements other than Bi by about a tenth.", "Spin–orbit coupling is left out, which can move the gradients at and beside Bi and Te. In our tests it moved some heavy elements' by next to nothing, and Bi's in Bi₂Se₃ by over half."], "caution": "Some of these results are doubtful; see the notes after them.", "values": {"sites": {"Y1": {"Vzz_1e21_V_per_m2": -3.47, "asymmetry": 0.03}, "Y2": {"Vzz_1e21_V_per_m2": 1.76, "asymmetry": 0.07}, "Bi": {"Vzz_1e21_V_per_m2": -2.51, "asymmetry": 0.75, "Vzz_axis": "along a", "isotope": "209Bi", "quadrupole_coupling_size_MHz": 25.6, "highest_NQR_line_MHz": 4.07}, "Te": {"Vzz_1e21_V_per_m2": 0.99, "asymmetry": 0.65}}}, "structure": {"cell": {"a": 4.393, "b": 6.191, "c": 13.088}, "sites": [["Y", "2a", 0, 0, 0], ["Y", "4i", 0, 0, 0.3333], ["Bi", "2d", 0.5, 0, 0.5], ["Te", "4j", 0.5, 0, 0.1665]], "relaxed_in": "r²SCAN+rVV10", "starting_structure": "a calculated one from the Alexandria database"}, "ground_state": {"method": "r²SCAN+rVV10", "program": "dft", "energy_above_hull_meV_per_atom": 14, "magnetic_order": "none"}, "notes_on_the_results": {"notes": ["At Bi, a coarser mesh of k-points changes the gradient by 7%.", "By Löwdin's projections, Bi's p orbital along the axis of Vzz holds 1.33 electrons, and the two across it 1.33 each on average. These counts move charge from anions to cations, so they compare only between sites with like neighbours, and to about 0.03 electron. In our tests an imbalance of under 0.2 electron followed the gradient poorly.", "At Y1, Y2 and Te, a coarser mesh of k-points may change the gradient by up to a quarter, or by 0.04 × 10²¹ V/m² where it is small."]}, "run_times": {"this_property": ["r²SCAN+rVV10 single point with electric field gradients, 2 runs (6 atoms, 800 eV cutoff): 26 s (1,125 k-points) and 45 s (2,560 k-points) on 16 vCPUs (AMD EPYC).", "r²SCAN+rVV10 single point (6 atoms, 480 k-points): 24 s on 4 vCPUs (AMD EPYC).", "Together these used 21 vCPU-minutes."]}}